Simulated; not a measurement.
{"formula": "BaFe2(PO4)2", "space_group": "P1", "property": "core-level shift in X-ray photoemission", "of": {"line": "P 2p", "reference": "CoP, in space group 62"}, "method": {"name": "r²SCAN without a U or spin–orbit coupling, with a core electron taken out of one atom in a supercell of 52 atoms, and the valence electrons relaxed (ΔSCF). Our own script subtracts the reference crystal's result", "program": "VASP 6.6.1, with our DFT code and pydefect 0.10.1 for a charged supercell's images", "known_error": "Our only tests on magnets were ten lines of Fe, Co, Ni, NiO, Co₃Sn₂S₂, CuBi₂O₄ and VN (to which r²SCAN gives moments), of which divalent Cu's lay 1.5 eV below the measured one, and the others from 0.7 below to 0.4 above, while in ionic oxides without moments most lines were about 1 eV too high."}, "notes": ["The spins were started in the crystal's antiferromagnetic order, but without its U. The reference, CoP, is calculated with no moments allowed, so any shift includes what the moments themselves do.", "The hole leaves the supercell charged. The screening part includes a correction of +0.70 eV for its periodic images, with the electrons' permittivity of 3.3 to 3.6 that our DFT code gives in PBEsol+U.", "Where P is bonded to oxygen or fluorine, as here, its line is less sure than usual. In our tests on oxides, a second code's shifts differed from VASP's by 0.3 to 0.5 eV.", "Counted from the valence band's top, as the known error's measurements of such crystals are too, a shift tells as much of that top as of the atom's charge. Counted from the Fermi level, as most spectra are, the line would lie higher by up to that top's real distance from the conduction band. The top is r²SCAN's, whose error differs between kinds of state, so a small shift between two crystals with unlike tops may be the functional's.", "The sites of P are numbered as the structure lists them, and a value without a site is the mean over its atoms.", "A positive shift is a higher binding energy than the reference's. The initial-state part is from the level's depth in the ground state, and the screening part is positive where the hole is screened less well than in the reference. Satellites, vibrations and surfaces are left out.", "The level's depth is from the crystal's own cell, and the screening part from two runs of the supercell with the same settings, with the hole and without. There the hole's atom is a species of its own, and the others may have softer PAW files.", "The reference was calculated at its measured structure.", "The remaining notes are on the crystal's structure and ground state.", "In our tests on oxides, the gap in r²SCAN with a U missed measured ones by 0.5 eV on average, and was about as often too wide as too narrow.", "r²SCAN+U can choose the wrong magnetic order, or give one to a crystal that really has none.", "With a U, an order of the d orbitals can distort a crystal far more than it really does."], "values": {"binding_energy_from_the_valence_band_top_eV": 133.46, "binding_energy_shift_eV": 3.96, "initial_state_part_eV": 1.51, "screening_part_eV": 2.45, "binding_energy_from_the_valence_band_top_by_site_eV": {"P1": 133.45, "P2": 133.48}, "binding_energy_shift_by_site_eV": {"P1": 3.95, "P2": 3.98}, "initial_state_part_by_site_eV": {"P1": 1.5, "P2": 1.52}, "screening_part_by_site_eV": {"P1": 2.45, "P2": 2.45}, "counted_from": "the valence band's top", "reference_counted_from": "the Fermi level"}, "structure": {"cell": {"a": 4.882, "b": 4.887, "c": 8.27, "alpha": 73.25, "beta": 73.7, "gamma": 60.16}, "sites": [["Ba", "1a", 0, 0, 0], ["Fe", "1a", 0.1728, 0.1665, 0.4898], ["Fe", "1a", 0.8265, 0.8405, 0.5106], ["P", "1a", 0.4232, 0.4301, 0.7279], ["P", "1a", 0.5822, 0.5792, 0.2728], ["O", "1a", 0.1552, 0.4438, 0.6528], ["O", "1a", 0.2579, 0.853, 0.3394], ["O", "1a", 0.3497, 0.3614, 0.9215], ["O", "1a", 0.4347, 0.7567, 0.6679], ["O", "1a", 0.5769, 0.2495, 0.3419], ["O", "1a", 0.6369, 0.6411, 0.0791], ["O", "1a", 0.7536, 0.1609, 0.665], ["O", "1a", 0.8579, 0.5733, 0.3352]], "relaxed_in": "r²SCAN+U (U = 2.5 eV on Fe)", "starting_structure": "a calculated one from the Materials Project"}, "ground_state": {"method": "r²SCAN+U", "program": "our DFT code", "energy_above_hull_meV_per_atom": 0, "magnetic_order": "antiferromagnetic"}, "notes_on_the_results": {"notes": ["The remaining notes are on the crystal's structure and ground state.", "The crystal's relaxation began in space group R-3 with 13 atoms in the primitive cell, and didn't keep that symmetry."]}, "run_times": {"this_property": ["Our DFT code, PBEsol+U DFPT permittivity and Born charges with their ground state (26 atoms, 120 k-points, 480-point k-mesh for the field's response in a reduced basis, spin-polarised): 14 min on 32 vCPUs (Intel Xeon).", "pydefect, image-charge correction: 2 s on 4 vCPUs (AMD EPYC).", "Its runs, timed or not, include those on its reference."]}}